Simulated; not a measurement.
{"formula": "Mn4ZnSiC2", "space_group": "P-6m2", "property": "relaxed structure and formation energy", "method": {"name": "r²SCAN", "program": "dft", "known_error": "On magnetic metals in our tests, it missed measured formation enthalpies by 0.08 eV per atom and volumes by 2% on average. Its competing phases and elements may have used any of our builds. Put on one zero, their energies agreed within 0.13 meV per atom in nine of ten, but about one magnetic run in fifty ended in another state."}, "notes": ["A learned potential took the relaxation's first steps, and DFT finished it. No distortion of lower symmetry was looked for, except any that an order of spins or orbitals brings, so the crystal may be unstable against one.", "The hull is built from a list of measured and predicted phases of these elements, in the same method. Most of those were relaxed by a learned potential and then loosely by DFT, which in a few left the potential's cell as it was.", "In our tests the cohesive energies of 22 transition metals missed by 0.4 eV per atom on average, and a compound carries its elements' errors in proportion.", "The states at the Fermi level are averaged over about 0.1 eV.", "A label such as Mn1 counts that element's sites, in the structure's order.", "Our list of phases has no other structure of this formula, so none was compared.", "r²SCAN can give a metal moments that are too large, or that the real one lacks, and can choose the wrong order."], "values": {"formation_energy_eV_per_atom": -0.099, "energy_above_hull_meV_per_atom": 86, "cohesive_energy_eV_per_atom": 4.38, "band_gap_eV": 0.0, "states_at_fermi_level_per_eV_per_atom": 0.11, "unenhanced_sommerfeld_coefficient_mJ_per_K2_per_mol_of_atoms": 0.27, "density_g_per_cm3": 6.41, "volume_Å3_per_atom": 10.92, "magnetic_order": "antiferromagnetic", "kind_of_order_is_decided_in_this_method": true, "net_moment_μB_per_formula_unit": 0.0, "dimensions_of_bonding": 3, "is_polar": false, "nearest_neighbours_Å": {"Mn–C": 1.96, "Mn–Si": 2.52, "Mn–Zn": 2.69}, "neighbours": {"Mn1": "3 C at 2.00 Å, 3 Si at 2.52 Å and 9 Mn (3 at 2.75 and 6 at 2.84 Å)", "Mn2": "3 C at 1.96 Å, 3 Zn at 2.69 Å and 9 Mn (3 at 2.75 and 6 at 2.84 Å)", "Zn": "6 Mn at 2.69 Å and 6 Zn at 2.84 Å [anticuboctahedron]", "Si": "6 Mn at 2.52 Å and 6 Si at 2.84 Å [anticuboctahedron]", "C": "6 Mn (3 at 1.96 and 3 at 2.00 Å) [CMn₆ octahedron]"}, "lowest_mixture_of_other_formulas": [{"formula": "Mn3ZnC", "space_group": "Pm-3m", "share_of_atoms": 0.469, "formation_energy_eV_per_atom": -0.117, "structure_is_from": "the Materials Project"}, {"formula": "Mn5Si3", "space_group": "P6_3/mcm", "share_of_atoms": 0.333, "formation_energy_eV_per_atom": -0.378, "structure_is_from": "the Materials Project"}, {"formula": "C", "share_of_atoms": 0.156}, {"formula": "MnZn3", "space_group": "Pm-3m", "share_of_atoms": 0.042, "formation_energy_eV_per_atom": -0.101, "structure_is_from": "the Materials Project"}], "energy_above_that_mixture_meV_per_atom": 86}, "structure": {"cell": {"a": 2.84, "c": 12.513}, "sites": [["Mn", "2g", 0, 0, 0.3467], ["Mn", "2h", "1/3", "2/3", 0.1703], ["Zn", "1a", 0, 0, 0], ["Si", "1d", "1/3", "2/3", 0.5], ["C", "2i", "2/3", "1/3", 0.2558]], "relaxed_in": "r²SCAN", "before_relaxation": {"source": "a calculated one from the Open Quantum Materials Database", "space_group": "P-6m2", "cell": {"a": 2.876, "c": 12.021}, "sites": [["Mn", "2g", 0, 0, 0.3497], ["Mn", "2h", "1/3", "2/3", 0.1752], ["Zn", "1a", 0, 0, 0], ["Si", "1d", "1/3", "2/3", 0.5], ["C", "2i", "2/3", "1/3", 0.2574]]}}, "notes_on_the_results": {"notes": ["Through its 3 C, each Mn shares edges with 3 Mn, and corners with 9 Mn (Mn–C–Mn 91 to 178°). That count leaves out Zn and Si.", "The formation energy is relative to antiferromagnetic δ-Mn (lower in r²SCAN than its usual form), hcp Zn, diamond Si and graphite.", "It has no gap, as the valence and conduction bands overlap, by at least 0.31 eV."]}, "run_times": {"relaxation_and_ground_state": ["The learned potential PET-OMat, first guess at the structure, which DFT may not use (8 atoms): 8 s on 4 vCPUs (Intel Xeon).", "r²SCAN single point, 19 runs: from 8 s (8 atoms, 432 k-points, light settings) to 32 s (8 atoms, 1,156 k-points, spin-polarised) on 4 vCPUs (AMD EPYC), summing to 5.2 min.", "r²SCAN single point, 10 runs (spin-polarised): from 9 s (16 atoms, 216 k-points, light settings) to 14 s (16 atoms, 288 k-points, light settings) on 16 vCPUs (AMD EPYC), summing to 1.9 min.", "r²SCAN relaxation, 6 runs (spin-polarised): from 13 s (8 atoms, 507 k-points, 7 steps) to 23 s (16 atoms, 240 k-points, 6 steps) on 16 vCPUs (AMD EPYC), summing to 99 s.", "r²SCAN single point with band energies, 4 runs (8 atoms, 1,156 k-points, spin-polarised): from 11 s (bands at 26 k-points) to 32 s (bands at 960 k-points) on 16 vCPUs (AMD EPYC), summing to 74 s.", "Together these used 97 vCPU-minutes."]}}